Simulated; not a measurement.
{"material": "amorphous SiO₂/largely crystalline HfO₂ with an oxide layer of 75% Mo and 25% Te", "family": "dipole layers between amorphous silica and largely crystalline hafnia", "design": {"dopant": "Te", "codopant": "Mo", "share": 75}, "added_cations_1e14_per_cm2": {"Mo": 5.44, "Te": 1.81}, "method": "Learned potentials made this structure. NEP89 quenched the two films, and PET-MAD relaxed them, and then, with every mass set to 25 u, melted the middle of the stack at 5000 K, held it at 3200 K for 4.5 ps, cooled it to 1400 K in 9 ps and then to 100 K, and relaxed it. r²SCAN at 500 eV (PAW, Γ point, dipole correction) then relaxed it for up to 12 steps, towards 0.12 eV/Å. Atoms tagged 0 stayed where the potentials put them, and those tagged 2 moved as one body. The undoped stacks' and crystalline oxides' values were calculated beforehand in the DFT code, with the same PAW files. A threshold shift is the vacuum step of a blank, which is the same stack with a layer of HfO₂, less this stack's.", "check_against_measurements": "This method missed its check: for six elements, differences between mean shifts were 0.32 V off, where 0.25 was allowed and predicting no change gives 0.44. That supports a large change's direction, and not its size. The other quantities are unchecked. No measured shift was compared for Mo. No measured shift was compared for Te.", "limits": "There is no silicon channel, gate metal or fixed charge, and the layer was put at the interface by hand. The potentials have no explicit long-range electrostatics. PET-MAD's energies favour large dipoles more than r²SCAN's do, so it probably exaggerates differences between layers. The slab's free faces can set its gap. The melt's height is fixed by an assumed volume for each oxide, which the added thickness mostly repeats.", "note": "This is one small glass. Its step scatters from glass to glass by 0.6 to 1.2 V, depending on the layer, so only the mean of many is a prediction. A state's shares are as the DFT code divides it among the atoms, and another division would give other shares.", "zero_of_the_shifts": "The blank only adds HfO₂ to HfO₂, which should shift nothing, yet its vacuum step lies 0.26 ± 0.05 V from that of the stack with no layer, for an unknown cause. So the zero of these shifts is unsure by about that much, and those from the blank were mostly more negative than the measured ones.", "threshold_shift_of_all_cells_V": {"mean": -0.479, "standard_error": 0.072, "cells": 123, "mean_from_the_stack_with_no_layer": -0.195}, "r2SCAN": {"vacuum_step_hafnia_less_silica_eV": -2.07, "slab_gap_eV": 2.651, "highest_filled_state_shares": {"Si": 0.03, "O": 0.96, "Hf": 0.0, "Mo": 0.0, "Te": 0.0}, "lowest_empty_state_shares": {"Si": 0.0, "O": 0.41, "Hf": 0.02, "Mo": 0.52, "Te": 0.05}, "threshold_shift_V": 0.454, "largest_force_left_eV_per_angstrom": 0.086, "dopants": {"Mo": {"effective_coordination_number": 3.95, "oxygen_bond_angstrom": 1.792, "share_of_its_oxygens_on_Si": 0.2, "share_of_its_oxygens_on_Hf": 0.24}, "Te": {"effective_coordination_number": 3.4, "oxygen_bond_angstrom": 1.934, "share_of_its_oxygens_on_Si": 0.14, "share_of_its_oxygens_on_Hf": 0.29}}, "Si_O_Si_bridges": 45, "oxygens_on_one_Si": 6, "O_O_bonds": 0}, "structure_from_the_learned_potentials": {"cell_angstrom": [10.5, 10.5, 31.0], "elements": "Si O Si O O O O O O Si O O O O Si Si O Si O Si O O O O Si O Si Si O O Si O O Si Si Si O O O Si O Si O O O Si Si Si Si O O O O O O O O O O O Si Si O O Si O O Si O O O O Hf O O O O O O O O O O O Hf Hf Hf O Hf O O O O O Hf Hf O O Hf O Hf O O O Hf O O O O Hf Hf O O Hf O O O O Hf Hf O O Hf Hf O O Hf O O Hf O O O Hf Hf O O O Hf O Hf O Hf O Mo Te Te O O Mo Mo O O O Mo Mo O O O O O O O O Mo O O O O O O O O O", "tags": "111010101100101011100001100001100000100110101101111001101110001000011100111121222112111212221112212122221211222122212111211211122111122112212222111111111111111111111111111111", "positions_angstrom": [[4.174, 9.852, 11.766], [10.409, 0.84, 10.432], [2.555, 7.776, 13.187], [9.895, 1.526, 6.374], [5.998, 2.458, 12.445], [2.95, 8.216, 5.652], [3.548, 6.497, 13.378], [3.954, 6.67, 9.077], [10.016, 3.882, 10.819], [9.871, 0.991, 11.97], [7.539, 0.433, 5.605], [5.524, 9.154, 5.577], [1.595, 7.52, 11.933], [8.316, 4.594, 8.017], [6.86, 8.9, 11.041], [4.426, 3.384, 8.9], [3.608, 3.276, 13.011], [7.258, 4.296, 9.209], [1.789, 2.598, 10.597], [0.412, 2.685, 6.917], [1.203, 8.597, 7.563], [1.874, 0.763, 8.541], [1.94, 2.366, 6.501], [7.76, 5.458, 10.243], [8.915, 5.007, 11.305], [10.326, 4.081, 6.352], [7.068, 9.426, 6.047], [8.041, 10.284, 8.647], [0.317, 2.795, 8.546], [6.024, 8.014, 9.937], [0.794, 3.33, 11.655], [9.375, 7.399, 7.597], [2.1, 6.208, 7.146], [9.219, 7.242, 5.98], [4.06, 9.236, 6.306], [2.875, 1.327, 7.351], [0.3, 2.131, 12.656], [3.12, 4.274, 8.571], [8.546, 5.795, 5.655], [7.436, 2.77, 11.796], [3.73, 9.131, 10.364], [1.636, 7.568, 6.373], [5.763, 9.654, 11.955], [5.764, 4.244, 8.546], [7.346, 2.968, 10.169], [4.456, 2.424, 11.935], [8.265, 1.59, 6.482], [4.523, 8.179, 9.296], [0.65, 6.926, 10.78], [4.485, 3.077, 10.468], [7.654, 10.032, 10.166], [0.289, 7.352, 5.447], [3.415, 0.221, 6.308], [9.883, 6.264, 11.531], [3.388, 9.123, 12.964], [9.588, 9.929, 8.311], [8.104, 4.132, 12.435], [3.859, 0.924, 11.817], [8.342, 1.473, 12.085], [7.849, 1.303, 8.061], [10.303, 8.498, 8.361], [2.657, 5.803, 8.621], [1.485, 5.983, 9.748], [7.112, 9.356, 7.679], [8.732, 4.411, 6.474], [4.313, 8.902, 7.858], [8.168, 8.371, 5.446], [0.966, 1.686, 9.526], [9.931, 10.055, 12.722], [0.04, 8.135, 9.902], [4.19, 2.051, 7.997], [7.878, 3.098, 5.981], [4.251, 9.914, 20.165], [2.884, 3.306, 19.451], [0.772, 5.967, 21.85], [5.965, 0.713, 20.024], [0.77, 4.262, 25.553], [0.796, 3.237, 21.301], [4.272, 4.262, 25.553], [0.771, 9.511, 25.554], [9.523, 1.853, 23.544], [4.239, 3.256, 21.584], [6.279, 6.095, 13.252], [7.771, 9.51, 25.553], [7.653, 9.876, 20.148], [4.372, 4.753, 20.184], [6.007, 7.403, 21.464], [4.273, 9.511, 25.554], [2.511, 7.307, 21.412], [6.022, 9.828, 23.734], [6.02, 1.855, 23.544], [9.523, 9.828, 23.733], [7.762, 8.476, 21.683], [3.803, 4.784, 15.192], [0.725, 4.807, 20.062], [2.521, 8.36, 25.124], [4.268, 7.07, 25.491], [0.778, 8.481, 21.772], [9.522, 3.111, 25.126], [7.464, 5.14, 18.106], [4.272, 5.696, 24.023], [7.774, 4.261, 25.554], [7.774, 7.069, 25.494], [4.273, 1.821, 25.501], [9.513, 7.376, 21.436], [2.521, 4.58, 23.735], [2.446, 8.688, 19.862], [4.234, 0.718, 21.876], [9.522, 4.575, 23.731], [6.022, 3.11, 25.127], [9.522, 8.36, 25.125], [7.883, 0.704, 21.76], [0.772, 7.069, 25.498], [4.273, 0.449, 24.028], [2.516, 7.106, 23.54], [4.228, 5.969, 21.877], [0.772, 1.82, 25.5], [9.871, 0.919, 19.791], [7.724, 4.746, 20.243], [0.818, 9.883, 20.332], [2.524, 1.858, 23.546], [5.103, 2.354, 17.068], [9.504, 2.11, 21.416], [2.522, 3.112, 25.128], [0.76, 0.73, 21.915], [6.021, 8.729, 19.855], [2.564, 2.042, 21.396], [6.023, 4.578, 23.736], [6.023, 7.104, 23.542], [6.019, 2.122, 21.405], [7.818, 5.977, 21.899], [9.543, 8.848, 19.928], [7.794, 3.263, 21.709], [7.773, 0.446, 24.026], [0.771, 5.698, 24.024], [10.139, 1.591, 17.04], [5.337, 7.516, 15.404], [7.772, 1.819, 25.496], [0.773, 0.448, 24.027], [9.53, 5.891, 19.958], [7.774, 5.695, 24.024], [9.525, 7.103, 23.542], [6.022, 8.361, 25.124], [2.523, 9.832, 23.737], [2.401, 4.241, 14.148], [0.232, 7.17, 15.397], [2.457, 3.53, 17.565], [9.891, 9.036, 15.223], [1.708, 8.056, 14.558], [8.84, 8.874, 13.687], [4.092, 0.886, 16.861], [2.496, 0.669, 19.979], [8.02, 0.19, 18.228], [6.261, 4.795, 15.691], [6.264, 4.143, 17.31], [5.119, 6.131, 14.471], [1.453, 4.519, 12.497], [4.745, 4.809, 18.023], [9.399, 6.962, 14.037], [4.358, 10.082, 18.021], [6.083, 3.475, 19.814], [9.131, 3.24, 19.565], [7.623, 2.735, 17.332], [6.028, 5.981, 20.078], [8.92, 1.738, 18.175], [0.766, 4.147, 18.073], [1.817, 2.93, 15.049], [1.18, 5.49, 14.868], [7.483, 9.567, 14.354], [2.392, 1.591, 17.283], [2.504, 5.826, 19.926], [7.949, 8.252, 12.05], [4.177, 0.317, 15.286], [4.243, 8.484, 21.643]]}, "structure_after_r2SCAN": {"cell_angstrom": [10.5, 10.5, 31.0], "elements": "Si O Si O O O O O O Si O O O O Si Si O Si O Si O O O O Si O Si Si O O Si O O Si Si Si O O O Si O Si O O O Si Si Si Si O O O O O O O O O O O Si Si O O Si O O Si O O O O Hf O O O O O O O O O O O Hf Hf Hf O Hf O O O O O Hf Hf O O Hf O Hf O O O Hf O O O O Hf Hf O O Hf O O O O Hf Hf O O Hf Hf O O Hf O O Hf O O O Hf Hf O O O Hf O Hf O Hf O Mo Te Te O O Mo Mo O O O Mo Mo O O O O O O O O Mo O O O O O O O O O", "tags": "111010101100101011100001100001100000100110101101111001101110001000011100111121222112111212221112212122221211222122212111211211122111122112212222111111111111111111111111111111", "positions_angstrom": [[4.14, 9.87, 11.751], [10.377, 0.839, 10.418], [2.505, 7.853, 13.213], [9.895, 1.526, 6.374], [5.973, 2.503, 12.46], [2.95, 8.216, 5.652], [3.575, 6.655, 13.511], [3.954, 6.67, 9.077], [10.013, 3.876, 10.827], [9.825, 0.987, 11.948], [7.539, 0.433, 5.605], [5.524, 9.154, 5.577], [1.624, 7.476, 11.935], [8.316, 4.594, 8.017], [6.829, 8.898, 11.032], [4.426, 3.384, 8.9], [3.57, 3.243, 13.062], [7.256, 4.306, 9.205], [1.77, 2.572, 10.618], [0.412, 2.685, 6.917], [1.203, 8.597, 7.563], [1.874, 0.763, 8.541], [1.94, 2.366, 6.501], [7.758, 5.467, 10.243], [8.918, 5.01, 11.299], [10.326, 4.081, 6.352], [7.068, 9.426, 6.047], [8.041, 10.284, 8.647], [0.317, 2.795, 8.546], [6.006, 8.006, 9.934], [0.772, 3.305, 11.672], [9.375, 7.399, 7.597], [2.1, 6.208, 7.146], [9.219, 7.242, 5.98], [4.06, 9.236, 6.306], [2.875, 1.327, 7.351], [0.263, 2.101, 12.663], [3.12, 4.274, 8.571], [8.546, 5.795, 5.655], [7.411, 2.795, 11.8], [3.706, 9.119, 10.364], [1.636, 7.568, 6.373], [5.72, 9.621, 11.958], [5.764, 4.244, 8.546], [7.329, 2.984, 10.175], [4.435, 2.456, 11.942], [8.265, 1.59, 6.482], [4.508, 8.178, 9.29], [0.661, 6.92, 10.774], [4.458, 3.127, 10.482], [7.633, 10.03, 10.169], [0.289, 7.352, 5.447], [3.415, 0.221, 6.308], [9.894, 6.261, 11.525], [3.293, 9.224, 12.962], [9.588, 9.929, 8.311], [8.1, 4.148, 12.432], [3.875, 0.949, 11.77], [8.304, 1.482, 12.075], [7.849, 1.303, 8.061], [10.303, 8.498, 8.361], [2.657, 5.803, 8.621], [1.488, 5.971, 9.75], [7.112, 9.356, 7.679], [8.732, 4.411, 6.474], [4.313, 8.902, 7.858], [8.168, 8.371, 5.446], [0.955, 1.679, 9.523], [9.88, 10.042, 12.697], [0.057, 8.141, 9.905], [4.19, 2.051, 7.997], [7.878, 3.098, 5.981], [4.398, 9.894, 20.397], [2.961, 3.314, 19.621], [0.917, 5.943, 22.058], [6.118, 0.694, 20.246], [0.906, 4.251, 25.768], [0.903, 3.203, 21.466], [4.407, 4.252, 25.768], [0.906, 9.5, 25.769], [9.658, 1.842, 23.759], [4.342, 3.233, 21.774], [6.28, 6.008, 13.459], [7.907, 9.499, 25.768], [7.82, 9.851, 20.378], [4.504, 4.724, 20.373], [6.152, 7.374, 21.671], [4.408, 9.5, 25.768], [2.656, 7.297, 21.63], [6.158, 9.817, 23.949], [6.155, 1.844, 23.759], [9.658, 9.817, 23.948], [7.914, 8.449, 21.905], [3.779, 4.745, 15.254], [0.903, 4.794, 20.262], [2.656, 8.35, 25.339], [4.404, 7.06, 25.706], [0.908, 8.46, 22.001], [9.658, 3.1, 25.341], [7.54, 5.057, 18.286], [4.408, 5.685, 24.238], [7.909, 4.25, 25.769], [7.91, 7.058, 25.709], [4.408, 1.81, 25.716], [9.648, 7.322, 21.643], [2.657, 4.569, 23.95], [2.578, 8.671, 20.092], [4.368, 0.704, 22.09], [9.658, 4.564, 23.946], [6.158, 3.1, 25.342], [9.658, 8.349, 25.34], [8.0, 0.684, 22.002], [0.907, 7.058, 25.713], [4.409, 0.438, 24.243], [2.651, 7.096, 23.755], [4.373, 5.948, 22.084], [0.908, 1.809, 25.714], [9.902, 0.815, 20.038], [7.844, 4.709, 20.417], [0.935, 9.847, 20.559], [2.659, 1.847, 23.761], [5.144, 2.313, 17.228], [9.614, 2.07, 21.622], [2.657, 3.102, 25.343], [0.884, 0.711, 22.126], [6.166, 8.714, 20.093], [2.677, 2.02, 21.609], [6.158, 4.567, 23.951], [6.158, 7.093, 23.757], [6.145, 2.103, 21.624], [7.943, 5.952, 22.096], [9.693, 8.758, 20.136], [7.928, 3.253, 21.913], [7.908, 0.435, 24.241], [0.907, 5.687, 24.239], [10.222, 1.571, 17.27], [5.403, 7.405, 15.64], [7.907, 1.808, 25.711], [0.909, 0.437, 24.242], [9.668, 5.813, 20.171], [7.91, 5.684, 24.239], [9.66, 7.092, 23.757], [6.157, 8.35, 25.339], [2.658, 9.821, 23.952], [2.341, 4.201, 14.209], [0.143, 7.182, 15.363], [2.537, 3.503, 17.736], [9.722, 9.011, 15.247], [1.573, 8.12, 14.526], [8.755, 8.909, 13.659], [4.144, 0.83, 17.077], [2.622, 0.653, 20.199], [8.132, 0.096, 18.424], [6.267, 4.736, 15.884], [6.324, 4.082, 17.479], [5.054, 6.12, 14.604], [1.435, 4.474, 12.539], [4.813, 4.761, 18.228], [9.347, 6.966, 13.995], [4.444, 10.057, 18.262], [6.192, 3.439, 20.036], [9.176, 3.123, 19.722], [7.668, 2.646, 17.474], [6.16, 5.952, 20.274], [8.955, 1.686, 18.354], [0.877, 4.156, 18.271], [1.74, 2.914, 15.121], [1.175, 5.514, 14.854], [7.408, 9.7, 14.224], [2.454, 1.571, 17.476], [2.652, 5.832, 20.136], [7.9, 8.213, 12.045], [4.184, 0.191, 15.53], [4.382, 8.467, 21.87]]}, "run_times": ["melt and quench of 2 cells with the learned potential PET-MAD, 64 runs (174 atoms): 2,649 to 7,517 s each on 4 vCPUs (AMD EPYC, Intel Xeon).", "r²SCAN relaxation, 128 runs (174 atoms): 119 to 996 s each on 16 vCPUs (AMD EPYC, Intel Xeon).", "HSE06 single point, 4 runs (174 atoms): 611 to 1,104 s each on 16 vCPUs (AMD EPYC, Intel Xeon)."]}